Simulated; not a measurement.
{"formula": "C5H4O2S3", "space_group": "P2_1/c", "property": "spin–orbit splittings at the band edges", "method": {"name": "r²SCAN with spin–orbit coupling", "program": "dft", "known_error": "In our tests on 11 semiconductors with no atom heavier than tellurium, r²SCAN's split-off energies were typically 5% under the measured ones (in Carrier and Wei, arXiv:cond-mat/0403409), while its gaps are usually too narrow, and its spin splittings have had only one test against measurement (Sakano et al., arXiv:1205.3005)."}, "notes": ["The bands, and so the gap, were made self-consistent with spin–orbit coupling, with no atom moved.", "The crystal has an inversion, which with time reversal keeps every level twofold, so no band's spins are split.", "Coordinates of k are in the reciprocal axes of the conventional cell."], "caution": "The crystal's structure or ground state is in some doubt; see the notes after the results.", "structure": {"cell": {"a": 5.447, "b": 13.156, "c": 10.831, "beta": 118.26}, "sites": [["C", "4e", 0.0737, 0.0508, 0.3688], ["C", "4e", 0.0844, 0.7024, 0.0339], ["C", "4e", 0.1051, 0.5588, 0.7117], ["C", "4e", 0.2033, 0.5602, 0.2187], ["C", "4e", 0.1946, 0.087, 0.8343], ["H", "4e", 0.1199, 0.501, 0.6431], ["H", "4e", 0.2248, 0.6256, 0.7137], ["H", "4e", 0.2068, 0.1458, 0.7661], ["H", "4e", 0.2977, 0.1132, 0.9425], ["O", "4e", 0.2377, 0.5197, 0.8537], ["O", "4e", 0.3528, 0.5007, 0.331], ["S", "4e", 0.1037, 0.703, 0.4372], ["S", "4e", 0.221, 0.1396, 0.5032], ["S", "4e", 0.3721, 0.6577, 0.181]], "relaxed_in": "r²SCAN+rVV10", "starting_structure": "a measured one from the Crystallography Open Database"}, "values": {"r²SCAN_gap_without_the_coupling_eV": 1.9, "r²SCAN_gap_with_the_coupling_eV": 1.9, "valence_top_at": "near k = (0.37, 0, −0.67)", "conduction_bottom_at": "near k = (0.5, 0.04, 0)", "valence_spin_splitting_meV": 0, "valence_spin_splitting_coefficient_α_eV_Å": 0, "conduction_spin_splitting_meV": 0, "conduction_spin_splitting_coefficient_α_eV_Å": 0}, "ground_state": {"method": "r²SCAN+rVV10", "program": "dft", "energy_above_hull_meV_per_atom": 347, "magnetic_order": "none"}, "notes_on_the_results": {"notes": ["Without the coupling, neither edge is a threefold level that lies clear of the other bands, so no split-off energy is given.", "The remaining notes are on the crystal's structure and ground state.", "Its volume ends 5% smaller than in the measured structure from which it began. The calculation leaves out thermal and zero-point expansion.", "In our tests on crystals of molecules, so narrow a gap in r²SCAN+rVV10 was typically 25 to 40% narrower than HSE06's, which may itself be too narrow."]}, "run_times": {"this_property": ["r²SCAN single point, 2 runs (56 atoms): 13 s (20 k-points) and 35 s (60 k-points) on 16 vCPUs (Intel Xeon).", "r²SCAN single point with band energies, 3 runs (56 atoms, 20 k-points): from 10 s (bands at 22 k-points) to 17 s (bands at 17 k-points) on 16 vCPUs, summing to 41 s.", "r²SCAN+SOC single point with band energies (56 atoms, 20 k-points, with a search for the band edges over many further k-points): 24 s on 16 vCPUs (AMD EPYC).", "Together these used 30 vCPU-minutes."]}}